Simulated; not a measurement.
{"formula": "BiMn6O8(PO4)", "space_group": "F-43m", "property": "plasma frequency and Fermi velocity", "method": {"name": "r²SCAN+U (U = 1.7 eV on Mn)", "program": "The DFT code and BoltzTraP2 26.3.1", "known_error": "In our tests on 28 metals, its plasma frequencies missed the measured ones by 13% in the median and were mostly too high, most of all in the magnets Fe and FeSn, at 1.7 and 2.6 times the measured."}, "notes": ["BoltzTraP2 interpolated the bands from 220 irreducible k-points. The sums over the Fermi surface are at 300 K, without spin–orbit coupling. The plasma frequency is Drude's, unscreened. All electrons are taken to have one mean free path λ, which isn't calculated. Correlations that make electrons heavier are left out.", "These figures depend on the U, and this method can leave a real Mott insulator metallic.", "These are the figures of the magnetic order that is given, and can change much with that order.", "The remaining notes are on the crystal's structure and ground state.", "r²SCAN+U can choose the wrong magnetic order, or give one to a crystal that really has none."], "caution": "The crystal's structure or ground state is in some doubt; see the notes after the results.", "values": {"plasma_frequency_eV": 1.4, "rms_fermi_velocity_1e5_m_per_s": 1.89, "resistivity_times_mean_free_path_1e-16_ohm_m2": 50.0, "spin_polarisation_of_current_percent": 100}, "structure": {"cell": {"a": 9.706}, "sites": [["Bi", "4a", 0, 0, 0], ["Mn", "24g", 0.0034, 0.25, 0.25], ["P", "4b", 0.5, 0.5, 0.5], ["O", "16e", 0.1432, 0.1432, 0.1432], ["O", "16e", 0.4088, 0.4088, 0.4088], ["O", "16e", 0.8536, 0.8536, 0.8536]], "relaxed_in": "r²SCAN+U (U = 1.7 eV on Mn)", "starting_structure": "a calculated one from the Materials Project"}, "ground_state": {"method": "r²SCAN+U", "program": "dft", "energy_above_hull_meV_per_atom": 27, "magnetic_order": "ferromagnetic", "kind_of_order_is_decided_in_this_method": false}, "notes_on_the_results": {"notes": ["The mean plasma frequency is 1.40 eV for the majority spin and 0.00 eV for the minority spin, which add in squares. In these sums the two spins have 0.24 and 0.00 states per eV and atom. With one relaxation time, the current's spin polarisation is 100%, in favour of the majority spin.", "The remaining notes are on the crystal's structure and ground state.", "The gap depends on the magnetic order: on the k-points of the final runs in r²SCAN+U, an order with opposed spins at +10.3 meV per Mn has a gap of about 0.4 eV, where the given order has none.", "The crystal comes out as a metal with its U, which suits insulators: a U favours moments, and an order of charges or orbitals that would open a gap can be missed."]}, "run_times": {"this_property": ["r²SCAN+U single point with band energies, 7 runs (20 atoms, 7×7×7 k-mesh, spin-polarised): from 21 s (bands at 20 k-points) to 1.9 min (bands at 320 k-points) on 16 vCPUs (AMD EPYC), summing to 8.2 min.", "BoltzTraP2, band interpolation and Boltzmann transport, 4 runs (20 atoms): from 3 s (5 bands, 20 irreducible k-points) to 4 s (6 bands, 220 irreducible k-points) on 4 vCPUs (AMD EPYC), summing to 13 s.", "Together these used 2.2 vCPU-hours."]}}